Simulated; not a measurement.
{"formula": "Y3Ni8Sn", "space_group": "R3m", "property": "orbital make-up of the electronic states", "method": {"name": "r²SCAN, with Löwdin's projections of the states", "program": "our DFT code", "known_error": "In our tests on 61 crystals, our DFT code and VASP agreed within 0.05 eV on a centre and 1 point on a share nine times in ten, but another choice of orbitals often changes a share by 10 to 60% of itself, and typically moves a centre by 0.1 eV, or by 0.3 for an early metal's d and 0.7 for a metal's p."}, "notes": ["Our DFT code projects the states on free atoms' orbitals, made orthogonal by Löwdin's method, and our own script averages over energy, so counts and shares are approximate.", "A shell's centre is the mean energy of the middle 80% of its filled states, over all its element's atoms, and its marks are the means around their 10% and 90% points. Its count includes its share of the bonds, so a formally empty shell has one too.", "Energies are from the Fermi level, and states are counted down to −12 eV, or −17 for Y 4d, Sn 5s and Sn 5p. A shell may have gaps between its marks, so its centre is a mean and needn't be a level. Weight in a distant band can pull a mark far out, and the centre too.", "Densities of states are of both spins, and are converged to about 5%, except beside narrow peaks and in dips. Those at the Fermi level are averaged over about 0.1 eV, so beside a steep edge they take in its tail.", "The rest of the states lies in shells that aren't named, such as most elements' outer s, or in no orbital, as between the atoms. Most metals' empty p shells aren't projected on, so their neighbours' counts and shares take in part of that weight.", "The d shell of Y is wide enough to take in part of the neighbours' states, so its weight in the filled states and at the Fermi level can be too high.", "These states are calculated without spin–orbit coupling, which would split Sn 5p."], "caution": "The crystal's structure or ground state is in some doubt; see the notes after the results.", "values": {"filled_shells": {"Y 4d": {"electrons_per_atom": 2.4, "centre_eV": -2.66, "lower_mark_eV": -5.0, "upper_mark_eV": -0.7}, "Ni 3d": {"electrons_per_atom": 8.9, "centre_eV": -1.84, "lower_mark_eV": -3.2, "upper_mark_eV": -0.7}, "Sn 5s": {"electrons_per_atom": 1.4, "centre_eV": -8.23, "lower_mark_eV": -9.4, "upper_mark_eV": -2.9}, "Sn 5p": {"electrons_per_atom": 2.9, "centre_eV": -3.81, "lower_mark_eV": -6.0, "upper_mark_eV": -1.0}}, "states_at_the_fermi_level_per_eV_per_atom": 0.8, "mean_states_per_eV_per_atom_in_ranges_from_the_fermi_level": {"−1.5 to 0 eV": 1.71, "−0.3 to 0 eV": 0.98, "0 to 0.3 eV": 0.69, "0 to 1.5 eV": 0.54}, "shares_at_the_fermi_level_percent": {"Ni 3d": 64, "Y 4d": 15, "Sn 5p": 7, "the rest": 15}, "states_at_the_fermi_level_per_eV_per_atom_of_its_element": {"Y 4d": 0.47, "Ni 3d": 0.76, "Sn 5s": 0.034, "Sn 5p": 0.65}}, "structure": {"cell": {"a": 5.002, "c": 24.446}, "sites": [["Y", "3a", 0, 0, 0], ["Y", "3a", 0, 0, 0.1273], ["Y", "3a", 0, 0, 0.5083], ["Ni", "3a", 0, 0, 0.3148], ["Ni", "3a", 0, 0, 0.8148], ["Ni", "9b", 0.1668, 0.8332, 0.3985], ["Ni", "9b", 0.1673, 0.8327, 0.8991], ["Sn", "3a", 0, 0, 0.6327]], "relaxed_in": "r²SCAN", "starting_structure": "a calculated one from the Alexandria database"}, "ground_state": {"method": "r²SCAN", "program": "our DFT code", "energy_above_hull_meV_per_atom": 77, "magnetic_order": "ferromagnetic", "kind_of_order_is_decided_in_this_method": false}, "notes_on_the_results": {"notes": ["Within 1.5 eV of the Fermi level the density of states, per eV and atom and averaged over about 0.1 eV, is highest (3.33) at −1.10 eV. It stays above half of that from −1.33 to −0.68 eV. Within 1.5 eV of the Fermi level it is lowest (0.32) at +0.55 eV.", "The remaining notes are on the crystal's structure and ground state.", "The magnetic order is undecided, since the lowest states are too close to rank with confidence. DFT often gives a metal weak moments that the real one lacks, so this one's may not be real."]}, "run_times": {"this_property": ["Our DFT code, r²SCAN single point with density of states (12 atoms, 8×8×8 k-mesh, 16×16×16 k-mesh for the density of states, spin-polarised): 5.7 min on 16 vCPUs (Intel Xeon)."]}}